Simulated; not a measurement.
{"formula": "La3CI5", "space_group": "P-1", "property": "relaxed structure and formation energy", "method": {"name": "r²SCAN+rVV10", "program": "our DFT code", "known_error": "On compounds with a large volume per atom in our tests, it missed measured formation enthalpies by 0.06 eV per atom and volumes by 1.7% on average. Its competing phases and elements may have used any of our builds. Put on one zero, their energies agreed within 0.13 meV per atom in nine of ten, but about one magnetic run in fifty ended in another state."}, "notes": ["A learned potential took the relaxation's first steps, and DFT finished it. No distortion of lower symmetry was looked for, except any that an order of spins or orbitals brings, so the crystal may be unstable against one.", "The values with spin–orbit coupling rest on a further run, with no atom moved. All the others leave it out. In our tests on six compounds, our DFT code and VASP differed by 0.01 eV per atom on average in the coupling's effect on the formation energy.", "The hull is built from a list of measured and predicted phases of these elements, in the same method. Most of those were relaxed by a learned potential and then loosely by DFT, which in a few left the potential's cell as it was.", "A label such as La1 counts that element's sites, in the structure's order.", "The formation energy is relative to double hcp La, graphite and solid I₂.", "Our list of phases has no other structure of this formula, so none was compared."], "caution": "Some of these results are doubtful; see the notes after them.", "structure": {"cell": {"a": 7.971, "b": 9.7, "c": 9.773, "alpha": 107.71, "beta": 97.35, "gamma": 105.31}, "sites": [["La", "2i", 0.0271, 0.2252, 0.4204], ["La", "2i", 0.1072, 0.5389, 0.2705], ["La", "2i", 0.3842, 0.641, 0.6865], ["C", "2i", 0.0882, 0.5312, 0.5419], ["I", "2i", 0.0921, 0.8743, 0.3134], ["I", "2i", 0.1783, 0.2213, 0.1307], ["I", "2i", 0.2665, 0.5874, 0.9712], ["I", "2i", 0.3604, 0.9731, 0.782], ["I", "2i", 0.4531, 0.3042, 0.5943]], "relaxed_in": "r²SCAN+rVV10", "before_relaxation": {"source": "a calculated one from the Materials Project", "space_group": "P-1", "cell": {"a": 8.089, "b": 9.798, "c": 9.892, "alpha": 107.36, "beta": 97.4, "gamma": 105.13}, "sites": [["La", "2i", 0.0292, 0.2288, 0.422], ["La", "2i", 0.107, 0.5405, 0.2734], ["La", "2i", 0.3776, 0.639, 0.6849], ["C", "2i", 0.0869, 0.5309, 0.5418], ["I", "2i", 0.0897, 0.8733, 0.3168], ["I", "2i", 0.1853, 0.2285, 0.1395], ["I", "2i", 0.2602, 0.588, 0.9683], ["I", "2i", 0.3518, 0.967, 0.7784], ["I", "2i", 0.4554, 0.3079, 0.592]]}}, "values": {"formation_energy_eV_per_atom": -1.53, "energy_above_hull_meV_per_atom": 2, "cohesive_energy_eV_per_atom": 4.6, "band_gap_eV": 0.23, "gap_is_direct": false, "least_direct_gap_eV": 0.34, "density_g_per_cm3": 5.22, "volume_Å3_per_atom": 37.57, "magnetic_order": "none", "formation_energy_with_spin_orbit_eV_per_atom": -1.518, "band_gap_with_spin_orbit_eV": 0.23, "least_direct_gap_with_spin_orbit_eV": 0.34, "dimensions_of_bonding": 3, "is_polar": false, "nearest_neighbours_Å": {"C–C": 1.4, "La–C": 2.37, "La–I": 3.13}, "neighbours": {"La1 and La2": "2 C at 2.68 to 2.72 Å (30° apart), 5 I at 3.18 to 3.44 Å and 2 La at 3.66 to 3.71 Å", "La3": "1 C at 2.37 Å and 5 I at 3.13 to 3.41 Å [LaCI₅ octahedron, angles 84 to 93°]", "C": "1 C at 1.40 Å and 5 La (1 at 2.37 and 4 at 2.68 to 2.72 Å)", "I1, I2 and I3": "3 La at 3.19 to 3.44 Å", "I4": "2 La at 3.13 and 3.18 Å (78° apart)", "I5": "4 La (1 at 3.31, 2 at 3.33 and 1 at 3.37 Å)"}, "lowest_mixture_of_other_formulas": [{"formula": "La10C4I15", "space_group": "P-1", "share_of_atoms": 0.806, "formation_energy_eV_per_atom": -1.485, "structure_is_from": "the Materials Project"}, {"formula": "La2I5", "space_group": "P2_1/m", "share_of_atoms": 0.194, "formation_energy_eV_per_atom": -1.727, "structure_is_from": "the Materials Project"}], "energy_above_that_mixture_meV_per_atom": 2}, "notes_on_the_results": {"notes": ["With a gap as narrow as this crystal's, r²SCAN+rVV10 can put the wrong valley lowest, as it does in Ge.", "Through its 2 C and 5 I, La1 shares faces with 2 La, edges with 5 La, and corners with 2 La. Through its 2 C and 5 I, La2 shares faces with 2 La, edges with 5 La, and corners with 3 La. Through its 1 C and 5 I, La3 shares edges with 7 La, and a corner with 1 La (La–I–La 175°).", "The relaxed crystal is itself among the listed phases, one from the Materials Project, and the Materials Project or the COD lists a sample in its space group.", "No moments survive from a start with parallel spins.", "The band gap is indirect, from the zone-boundary point k = (0.5, −0.5, 0) to the zone-boundary point k = (0.5, 0, −0.5). The least direct gap lies at the zone-boundary point k = (0.5, −0.5, 0). Here k is in the reciprocal axes of the conventional cell.", "Spin–orbit coupling changes the gap by at most a third, and on average narrows the direct gaps by under a third of the least one, so the bands are taken not to be inverted by it.", "In r²SCAN+rVV10, a gap as narrow as this crystal's is often half the real one, or less."]}, "run_times": {"relaxation_and_ground_state": ["The learned potential PET-MAD, first guess at the structure, which DFT may not use (18 atoms): 9 s on 4 vCPUs (Intel Xeon).", "Our DFT code, r²SCAN+rVV10 single point, 5 runs (18 atoms): from 11 s (36 k-points, light settings) to 30 s (36 k-points, spin-polarised, light settings) on 16 vCPUs (AMD EPYC), summing to 1.7 min.", "Our DFT code, r²SCAN+rVV10 relaxation, 2 runs (18 atoms): 34 s (36 k-points, 7 steps) and 41 s (80 k-points, 4 steps) on 16 vCPUs (AMD EPYC).", "Our DFT code, r²SCAN+rVV10 single point with band energies, 2 runs (18 atoms, 36 k-points): 38 s (bands at 52 k-points) and 55 s (bands at 141 k-points) on 16 vCPUs (AMD EPYC).", "Our DFT code, r²SCAN+rVV10+SOC single point with band energies, 2 runs (18 atoms, 36 k-points): 58 s (bands at 12 k-points) and 61 s (with a search for the band edges over many further k-points) on 16 vCPUs (AMD EPYC).", "Together these used 1.7 vCPU-hours."]}}